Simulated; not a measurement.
{"formula": "Ba4Au3Ge20", "space_group": "Pm-3n", "property": "sound speeds, the Debye temperature, and rough estimates of the thermal conductivity", "method": {"name": "Christoffel's equation for sound, starting from the crystal as relaxed in revPBE", "program": "dft", "run_in": "revPBE", "by_quantity": ["Debye temperature, longitudinal speed of sound, transverse speed of sound: revPBE, from the elastic constants"], "in_general": "The elastic constants, from strained cells in the ground state's own method, give the speeds and the Debye temperature. Cahill's model gives the conductivity of a glass, and Slack's formula a rough one for the crystal, with no scattering calculated and the anharmonicity guessed from Poisson's ratio. In our test on 51 measured crystals, with r²SCAN's elastic constants, Slack's was typically off by a factor of 2.6, either way. The ground state's own program gives the stresses. Our own scripts fit the elastic constants to them, and apply the published formulas."}, "caution": "Some of these results are doubtful; see the notes after them.", "structure": {"cell": {"a": 11.053}, "sites": [["Ba", "2a", 0, 0, 0], ["Ba", "6c", 0.25, 0, 0.5], ["Au", "6d", 0.25, 0.5, 0], ["Ge", "16i", 0.183, 0.183, 0.183], ["Ge", "24k", 0, 0.1167, 0.3089]], "relaxed_in": "revPBE", "starting_structure": "a calculated one from the Materials Project"}, "values": {"longitudinal_sound_speed_of_a_polycrystal_in_km/s": 3.55, "shear_sound_speed_of_a_polycrystal_in_km/s": 1.82, "Debye_mean_of_the_sound_speeds_in_km/s": 2.03, "highest_sound_speed_in_any_direction_in_km/s": 3.64, "lowest_sound_speed_in_any_direction_in_km/s": 1.63, "acoustic_impedance_of_a_polycrystal_in_MRayl": 22.6, "Debye_temperature_from_the_elastic_constants_in_K": 207, "least_lattice_thermal_conductivity_at_300_K_by_Cahill's_model_in_W/(m_K)": 0.45, "lattice_thermal_conductivity_at_300_K_by_Slack's_formula_in_W/(m_K)": null}, "notes_on_the_results": {"notes": ["Sound, from the elastic constants by the DFT code's revPBE: in a polycrystal 3.55 km/s lengthwise and 1.82 in shear, from a bulk modulus of 52.1 GPa, a shear modulus of 21.1 GPa and a density of 6.38 g/cm³. Its acoustic impedance is 22.6 MRayl.", "The three waves' speeds in km/s are 3.42, 1.96 and 1.96 along a. Over all directions they range from 1.63 to 3.64.", "Debye temperature: 207 K, from a mean speed of 2.03 km/s, which is over the single crystal's directions and weights the slowest waves most.", "Cahill's model gives 0.45 W/(m K) at 300 K for the conductivity that its lattice would have as a glass, which is roughly the least that it could have.", "In revPBE it is a metal, whose electrons carry and scatter heat, so Slack's estimate is left out.", "A strain moves atoms by up to 0.12 Å, so a constant may depend on the strain's size."]}, "run_times": {"this_calculation": ["revPBE relaxation in a fixed cell for the elastic constants, 7 runs (54 atoms, 6×6×6 k-mesh): from 1.8 min (2 steps) to 57 min (9 steps) on 16 vCPUs, summing to 2.6 h.", "revPBE single point for the elastic constants (54 atoms, 6×6×6 k-mesh): 1.7 min on 16 vCPUs (Intel Xeon).", "Together these used 42 vCPU-hours."]}}